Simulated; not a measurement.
{"formula": "Rb2SnCl2F2", "space_group": "I4/mmm", "property": "band gap", "method": {"name": "HSE06, without phonons or spin–orbit coupling, but for the values that name the coupling", "program": "dft", "known_error": "In our tests on 31 oxides and halides of Zn, Cd, Ga, In, Ge, Sn or Sb, HSE06's gap was nearly always narrower than the measured one, by 0.55 eV on average."}, "notes": ["The change that spin–orbit coupling makes to the gap is from HSE06 made self-consistent with it.", "Coordinates of k are in the reciprocal axes of the conventional cell."], "values": {"band_gap_eV": 3.16, "gap_type": "direct", "valence_top_at": "zone-boundary point k = (0.5, 0.5, 0)", "conduction_bottom_at": "zone-boundary point k = (0.5, 0.5, 0)", "least_direct_gap_eV": 3.16, "band_gap_with_spin_orbit_eV": 3.01, "least_direct_gap_with_spin_orbit_eV": 3.01}, "structure": {"cell": {"a": 4.672, "c": 16.606}, "sites": [["Rb", "4e", 0, 0, 0.3675], ["Sn", "2a", 0, 0, 0], ["Cl", "4e", 0, 0, 0.1714], ["F", "4c", 0, 0.5, 0]], "relaxed_in": "r²SCAN+rVV10", "starting_structure": "a calculated one from the Alexandria database"}, "ground_state": {"method": "r²SCAN+rVV10", "program": "dft", "energy_above_hull_meV_per_atom": 72, "band_gap_eV": 2.56, "band_gap_with_spin_orbit_eV": 2.41, "magnetic_order": "none"}, "notes_on_the_results": {"notes": ["The valence bands are as high at the zone-boundary point k = (0.5, 0.5, 0.5), to within 0.01 eV."]}, "run_times": {"this_property": ["HSE06 single point with band energies, 2 runs (7 atoms): 4 s (25 k-points, bands at 2 k-points) and 17 s (75 k-points, bands at 3 k-points) on 16 vCPUs.", "HSE06+SOC single point with band energies (7 atoms, 25 k-points, bands at 2 k-points): 41 s on 16 vCPUs (Intel Xeon).", "Together these used 17 vCPU-minutes."]}}